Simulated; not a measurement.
{"formula": "Sc2Rh5B2Sb", "space_group": "P4/mbm", "property": "orbital make-up of the electronic states", "method": {"name": "r²SCAN, with Löwdin's projections of the states", "program": "our DFT code", "known_error": "In our tests on 61 crystals, our DFT code and VASP agreed within 0.05 eV on a centre and 1 point on a share nine times in ten, but another choice of orbitals often changes a share by 10 to 60% of itself, and typically moves a centre by 0.1 eV, or by 0.3 for an early metal's d and 0.7 for a metal's p."}, "notes": ["Our DFT code projects the states on free atoms' orbitals, made orthogonal by Löwdin's method, and our own script averages over energy, so counts and shares are approximate.", "A shell's centre is the mean energy of the middle 80% of its filled states, over all its element's atoms, and its marks are the means around their 10% and 90% points. Its count includes its share of the bonds, so a formally empty shell has one too.", "Energies are from the Fermi level, and states are counted down to −12 eV, or −17 for Sc 3d, B 2p, Sb 5s and Sb 5p. A shell may have gaps between its marks, so its centre is a mean and needn't be a level. Weight in a distant band can pull a mark far out, and the centre too.", "Densities of states are of both spins, and are converged to about 5%, except beside narrow peaks and in dips. Those at the Fermi level are averaged over about 0.1 eV, so beside a steep edge they take in its tail.", "The rest of the states lies in shells that aren't named, such as most elements' outer s, or in no orbital, as between the atoms. Most metals' empty p shells aren't projected on, so their neighbours' counts and shares take in part of that weight.", "The d shell of Sc is wide enough to take in part of the neighbours' states, so its weight in the filled states and at the Fermi level can be too high.", "These states are calculated without spin–orbit coupling, which would split Sb 5p."], "values": {"filled_shells": {"Sc 3d": {"electrons_per_atom": 1.7, "centre_eV": -3.11, "lower_mark_eV": -6.4, "upper_mark_eV": -0.8}, "Rh 4d": {"electrons_per_atom": 8.3, "centre_eV": -3.48, "lower_mark_eV": -5.9, "upper_mark_eV": -1.6}, "B 2p": {"electrons_per_atom": 2.5, "centre_eV": -4.61, "lower_mark_eV": -6.5, "upper_mark_eV": -1.6}, "Sb 5s": {"electrons_per_atom": 1.5, "centre_eV": -11.14, "lower_mark_eV": -12.6, "upper_mark_eV": -5.4}, "Sb 5p": {"electrons_per_atom": 3.3, "centre_eV": -5.07, "lower_mark_eV": -7.3, "upper_mark_eV": -1.8}}, "states_at_the_fermi_level_per_eV_per_atom": 0.27, "mean_states_per_eV_per_atom_in_ranges_from_the_fermi_level": {"−1.5 to 0 eV": 0.33, "−0.3 to 0 eV": 0.23, "0 to 0.3 eV": 0.39, "0 to 1.5 eV": 0.68}, "shares_at_the_fermi_level_percent": {"Rh 4d": 50, "Sc 3d": 20, "B 2p": 8, "Sb 5p": 6, "Sb 5s": 2, "the rest": 14}, "states_at_the_fermi_level_per_eV_per_atom_of_its_element": {"Sc 3d": 0.27, "Rh 4d": 0.27, "B 2p": 0.11, "Sb 5s": 0.063, "Sb 5p": 0.16}}, "structure": {"cell": {"a": 9.246, "c": 3.243}, "sites": [["Sc", "4g", 0.1738, 0.6738, 0], ["Rh", "2c", 0, 0.5, 0.5], ["Rh", "8j", 0.0724, 0.2217, 0.5], ["B", "4g", 0.3784, 0.8784, 0], ["Sb", "2a", 0, 0, 0]], "relaxed_in": "r²SCAN", "starting_structure": "a calculated one from the Alexandria database"}, "ground_state": {"method": "r²SCAN", "program": "our DFT code", "energy_above_hull_meV_per_atom": 0, "magnetic_order": "none"}, "notes_on_the_results": {"notes": ["Within 1.5 eV of the Fermi level the density of states, per eV and atom and averaged over about 0.1 eV, is highest (1.02) at +1.45 eV. Within 1.5 eV of the Fermi level it is lowest (0.22) at −0.30 eV."]}, "run_times": {"this_property": ["Our DFT code, r²SCAN single point with density of states (20 atoms, 176 k-points, 980-point k-mesh for the density of states): 30 s on 16 vCPUs (AMD EPYC)."]}}